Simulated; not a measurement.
{"formula": "Ti4MoIn3", "space_group": "P4/mmm", "property": "electric field gradients and quadrupole couplings", "method": {"name": "r²SCAN", "program": "dft", "known_error": "In our tests on 74 crystals, none a known magnet or with a U, 83 quadrupole couplings lay typically 10% from the measured ones, but small ones can be far off, and in four salts with nearly degenerate d orbitals Fe's Mössbauer splittings were mostly 1.6 to 3 times too large."}, "notes": ["The gradients are for atoms at rest. Vzz is the tensor's principal value of largest size. A coupling is the size of eQVzz/h, for the isotope's tabulated quadrupole moment Q (Stone, IAEA, INDC(NDS)-0833, 2021). A site's number counts its element's sites in the structure's order.", "Spin–orbit coupling is left out, which can move the gradients at and beside In. In our tests it moved some heavy elements' by next to nothing, and Bi's in Bi₂Se₃ by over half.", "The gradients are those of the magnetic state, whose order, uneven filling of the orbitals or slight distortion can give a site a gradient or an asymmetry that the structure's symmetry forbids. Where it makes a site's atoms differ, the largest is given. An NQR line leaves out the hyperfine field of that order, which would split it."], "caution": "Some of these results are doubtful; see the notes after them.", "structure": {"cell": {"a": 3.214, "c": 14.18}, "sites": [["Ti", "2g", 0, 0, 0.0991], ["Ti", "2g", 0, 0, 0.3651], ["Mo", "1c", 0.5, 0.5, 0], ["In", "1d", 0.5, 0.5, 0.5], ["In", "2h", 0.5, 0.5, 0.2321]], "relaxed_in": "r²SCAN", "starting_structure": "a calculated one from the Alexandria database"}, "values": {"sites": {"Ti1": {"Vzz_1e21_V_per_m2": 1.8, "asymmetry": 0.0, "isotope": "49Ti", "quadrupole_coupling_size_MHz": 10.7, "highest_NQR_line_MHz": 2.3}, "Ti2": {"Vzz_1e21_V_per_m2": 2.42, "asymmetry": 0.0, "isotope": "49Ti", "quadrupole_coupling_size_MHz": 14.5, "highest_NQR_line_MHz": 3.1}, "Mo": {"Vzz_1e21_V_per_m2": 12.6, "asymmetry": 0.0, "isotope": "95Mo", "quadrupole_coupling_size_MHz": 6.73, "highest_NQR_line_MHz": 2.02}, "In1": {"Vzz_1e21_V_per_m2": -8.34, "asymmetry": 0.0, "Vzz_axis": "along c", "isotope": "115In", "quadrupole_coupling_size_MHz": 156, "highest_NQR_line_MHz": 25.9}, "In2": {"Vzz_1e21_V_per_m2": -6.94, "asymmetry": 0.0, "Vzz_axis": "along c (towards a neighbouring Mo)", "isotope": "115In", "quadrupole_coupling_size_MHz": 129, "highest_NQR_line_MHz": 21.6}}}, "ground_state": {"method": "r²SCAN", "program": "dft", "energy_above_hull_meV_per_atom": 40, "magnetic_order": "antiferromagnetic"}, "notes_on_the_results": {"notes": ["By Löwdin's projections, In1's p orbital along the axis of Vzz holds 0.93 electrons, and the two across it 0.79 each on average; In2's p orbital along the axis of Vzz holds 0.94 electrons, and the two across it 0.81 each on average. These counts move charge from anions to cations, so they compare only between sites with like neighbours, and to about 0.03 electron. In our tests an imbalance of under 0.2 electron followed the gradient poorly.", "At Ti1, Ti2 and Mo, a coarser mesh of k-points may change the gradient by up to a quarter, or by 0.04 × 10²¹ V/m² where it is small.", "The remaining notes are on the crystal's structure and ground state.", "Only some starts reach its moments, and DFT often gives such a metal moments that the real one lacks, so this one's may not be real."]}, "run_times": {"this_property": ["r²SCAN single point with electric field gradients, 2 runs (16 atoms, spin-polarised): 30 s (324 k-points) and 45 s (600 k-points) on 16 vCPUs (AMD EPYC).", "r²SCAN single point (16 atoms, 324 k-points, spin-polarised): 39 s on 16 vCPUs (AMD EPYC).", "Together these used 30 vCPU-minutes."]}}